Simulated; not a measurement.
{"formula": "AgBi2O3F", "space_group": "P2_1/m", "property": "lattice thermal conductivity", "of": {"temperature_K": 300}, "method": {"name": "the phonons' Boltzmann equation with three-phonon, four-phonon and isotope scattering, and wave-like tunnelling between branches, on forces from r²SCAN+rVV10", "program": "The DFT code, phono3py 4.13 and FourPhonon 1.3, with our own scripts for the force constants", "known_error": "In our tests near 300 K, some in PBEsol, crystals that were too anharmonic for this method or had imaginary modes came out at 0.3 to 4 times the measured value."}, "notes": ["The crystal is taken as perfectly ordered, and any mixing of its elements on one kind of site, as in a solid solution, would usually lower the conductivity, and greatly if their masses differ widely.", "An element's sites are numbered in the order in which the structure lists them.", "Wavevectors q are in the reciprocal axes of the conventional cell.", "The vibrations are calculated without spin–orbit coupling, which can shift them with such heavy atoms.", "The remaining notes are on the crystal's structure and ground state.", "r²SCAN+rVV10 puts Cu's and Ag's filled d levels too high, so such a compound's gap is typically 0.8 to 1.5 eV too narrow, and can close.", "With spin–orbit coupling a gap in r²SCAN+rVV10 is usually too narrow, so it needn't be nearer the real one than the gap without."], "caution": "Some of these results are doubtful; see the notes after them.", "structure": {"cell": {"a": 7.61, "b": 3.542, "c": 8.478, "beta": 100.89}, "sites": [["Ag", "2e", 0.0587, 0.25, 0.3776], ["Bi", "2e", 0.1947, 0.25, 0.9851], ["Bi", "2e", 0.5783, 0.25, 0.3243], ["O", "2e", 0.3146, 0.25, 0.5308], ["O", "2e", 0.8053, 0.25, 0.2111], ["O", "2e", 0.9161, 0.25, 0.8816], ["F", "2e", 0.5188, 0.25, 0.8729]], "relaxed_in": "r²SCAN+rVV10", "starting_structure": "a calculated one from the Open Quantum Materials Database"}, "values": {"conductivity_W_per_m_K": null}, "ground_state": {"method": "r²SCAN+rVV10", "program": "dft", "energy_above_hull_meV_per_atom": 50, "magnetic_order": "none"}, "notes_on_the_results": {"notes": ["The conductivity isn't settled, since at 300 K the calculated widths of its phonons are on average 9.6% of their frequencies, and we trust this perturbation theory only up to 8%. The fitted force constants give no imaginary phonon.", "The solution itself came to 1.33 W/(m K), as a mean over directions. That and the figures below may be far off, and count as no values. In our tests, crystals that were too anharmonic mostly came out at 0.4 to 0.9 times their measured conductivities, but CuI at 4 times. The force constants were fitted to the forces in 100 randomly displaced supercells, with Born charges found by perturbation theory with r²SCAN.", "By direction, the solution came to 0.82 W/(m K) along a, 2.20 along b and 1.01 along c, and its principal values are 0.77, 1.03 and 2.20. The lowest lies 16° from the normal to b and c.", "The heat capacity is 2.27 MJ/(m³ K). In displacements as large as classical thermal motion's, the cubic forces are 19% of the harmonic ones. The strongest bonds set that figure, which says little of a loosely held atom. Over all the modes, most of which carry little heat, the phonons' widths are on average 9.6% of their frequencies. Four-phonon collisions make 15% of the scattering of those that carry the heat.", "Half of the heat is carried by phonons below 36 cm⁻¹, and nine tenths below 232, in a spectrum that reaches 582. Half is carried by free paths of over 3.3 nm, in modes that hold 2.2% of the heat capacity. Half is carried by phonons that are faster than 1.8 km/s, and half by those that live longer than 2.5 ps. These medians follow whichever modes still carry the heat, so more scattering can raise them. Those figures are of the mean over directions. In the worst one, half of the heat is carried by modes that hold 0.26% of the heat capacity, and the carriers' velocities have a median component that way of 1.1 km/s, and their lifetimes a median of 8.1 ps. In the best, those are 3.4%, 1.6 km/s and 1.4 ps.", "By frequency, in steps of 50 cm⁻¹ from zero, the shares of the heat are 55, 21, 6, 5, 3, 1, 1 and 2%, with 5% above 400. By branch, counted from the lowest at each wavevector, the first 6 carry 15, 25, 11, 4, 2 and 3%, and the other 36 together 39%.", "These are the 8 modes with the largest shares of the heat on this mesh of 525 wavevectors, each with its number of equivalent wavevectors, its frequency, speed and lifetime, and their joint share: branch 2 at q = (1/7, 0, 0), ×2, 14 cm⁻¹, 2.3 km/s, 56 ps, 4.2%; branch 3 at q = (0, 1/15, 0), ×2, 24 cm⁻¹, 3.4 km/s, 15 ps, 2.4%; branch 2 at q = (1/7, 1/15, 0), ×4, 16 cm⁻¹, 1.9 km/s, 25 ps, 2.3%; branch 2 at q = (1/7, 1/15, −1/5), ×4, 23 cm⁻¹, 1.9 km/s, 21 ps, 2.1%; branch 3 at q = (0, 0, 1/5), ×2, 24 cm⁻¹, 2.8 km/s, 15 ps, 2.0%; branch 2 at q = (0, 0, 1/5), ×2, 17 cm⁻¹, 2.1 km/s, 26 ps, 2.0%; branch 1 at q = (0, 1/15, 1/5), ×4, 17 cm⁻¹, 1.7 km/s, 23 ps, 1.8%; branch 3 at q = (0, 1/15, 1/5), ×4, 32 cm⁻¹, 2.8 km/s, 6.9 ps, 1.5%. The modes nearest Γ also stand for the longer waves that the mesh misses, so their shares, and those of the lowest frequencies, depend on the mesh.", "It would be 13% higher without four-phonon scattering, the same with one isotope of each element, and 2% lower by relaxation times, which treat every collision as resisting the flow. Tunnelling between modes gives 35% of it, or 0.47 W/(m K), which is left out of the shares of the heat above. Our own correction for the longest sound waves, which phono3py's mesh samples poorly, gives 7% of the conductivity. In grains of 100 nm, whose walls scatter every phonon, it is 1.21 W/(m K), or 91% as much. That includes 0.47 W/(m K) of tunnelling, which was calculated again with the walls' scattering added to the modes' widths. Of the heat in those grains, tunnelling aside, half is carried below 51 cm⁻¹ and nine tenths below 258, and the lowest three branches carry 45%. With tunnelling, the conductivity within such a grain is 0.70 W/(m K) along a, 2.07 along b and 0.89 along c. Tunnelling isn't calculated again for the mean values without four-phonon scattering and with one isotope of each element, but is held at 0.47 W/(m K).", "By the fitted force constants, the lowest optical mode at Γ is 29 cm⁻¹, moving the atoms mostly along b, with 86% of its kinetic energy on Bi (63% on Bi1 and 23% on Bi2) and 11% on Ag; and the lowest mode of the waves that double the cell, at q = (0, 0, 1/2), is 18 cm⁻¹, moving the atoms mostly along b, with 95% of its kinetic energy on Bi (85% on Bi1). Under 40 cm⁻¹ the fit can be off by tens of cm⁻¹, and can hide a weak instability. A mode can be low because its atoms are heavy, so these shares needn't show which atom is held most loosely.", "At 300 K its phonons are strongly damped. Heat then also shifts their frequencies, which is left out, and can change the value by a third or more.", "In its harmonic spectrum, by frozen waves, a mode at Γ or on the zone's boundary is too soft, beside the calculation's noise, to be sure of its frequency or that it's real."]}, "run_times": {"this_property": ["Drawing of randomly displaced supercells: 2 s on 4 vCPUs (Intel Xeon).", "r²SCAN+rVV10 single point, 104 runs: from 5 s (42 atoms, 2×2×2 k-mesh) to 41 s (70 atoms, 18 k-points) on 16 vCPUs, summing to 24 min.", "r²SCAN DFPT permittivity and Born charges with their ground state (14 atoms, 72 k-points, further k-points of its own for the field's response): 15 s on 16 vCPUs (AMD EPYC).", "phono3py and FourPhonon, phonon Boltzmann transport with three-phonon scattering and randomly sampled four-phonon processes, after a fit of force constants to given forces (14 atoms, 525 three-phonon q-points): 5.2 min on 16 vCPUs (Intel Xeon).", "Together these used 7.7 vCPU-hours."]}}